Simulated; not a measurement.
{"property": "nucleation of a metal on a surface: a small cluster, flat against heaped", "metal": "Ru", "atoms": 6, "substrate": "bare monoclinic WO₃(001)", "series": ["Ru clusters on bare monoclinic WO₃(001), by the number of atoms", "Clusters of 6 atoms on bare monoclinic WO₃(001), by the metal", "Clusters of 6 Ru atoms, by the substrate"], "slab": "The slab was cut from the bulk crystal, with 4 layers of octahedra, of which the lowest 2 are held. Half of the outer W keep their upright O. Its back is bare and relaxed. Its cell has 128 atoms. The crystal's relaxed lattice is up to 2.5% from the measured one (Acta Cryst. B 25, 1420), and the slab's W planes lie 3 to 4% further apart than in that relaxed crystal. A metal can give electrons to this oxide's low empty band. Its energies would then depend more on the cell, the k-mesh and any self-trapping, which weren't tested here.", "method": "Plane-wave PAW DFT, with a dipole correction, a 2×2 k-mesh and 0.03 eV of Gaussian smearing, from which the energies are extrapolated to none. r²SCAN+rVV10 (cutoff 570 eV) chose the structures. PBEsol (510 eV) and rev-vdW-DF2 (510 eV) relaxed those again wherever they give a value, with no wider search. All are on r²SCAN+rVV10's lattice. HSE06+D3(BJ) (510 eV) gives single points on r²SCAN+rVV10's structures. In the DFT code each final energy had a search for lower electronic states with collinear spins, which doesn't try every magnetic order. There is no spin–orbit, zero-point or thermal term, and no vibrations were calculated. The free atom is in each method's lowest state, which needn't be the real atom's.", "search": "The learned potentials PET-MAD-S v1.6.0 and PET-OMat-S v1.0.0 (with D3) and a third one relaxed 658 random, grown and altered starts, some of them as deep as the lone adatom, and any that split or came within 4.3 Å of its periodic image was dropped. r²SCAN+rVV10 at 450 eV on a 1×1 k-mesh shifted off Γ began to relax 35 of their low structures, and went on with 10, of which 3 had the full settings. A potential also chose some of the relaxations' steps, but every structure here ends on DFT's own forces (at most 0.06 eV/Å, or 0.08 in the other relaxed methods).", "definitions": "A cluster is heaped if an atom sits on top of others, or stands over 1.2 Å above one and clearly further from the slab, so an upright one counts. Any other is called flat, and can be tilted, puckered or even three-dimensional. Either may be a saddle. One under which a bond of the slab has parted counts apart, as reacted. Reactions, alloying and defects weren't searched for. But for their difference, the energies are of the lower of flat and heaped, and a positive binding is a gain.", "known_errors": "This method missed our own marks against measurements. In r²SCAN+rVV10, dimers' binding on metals had a median error of 47% (0.09 eV; always guessing the measured median gives 34%), too strong in 6 of 14, with the right sign in 10 of 11 changes over 0.1 eV. Lone atoms' binding, nearly all on metals, had a median error of 26% (0.53 eV; always guessing the measured median gives 15%), too strong in 21 of 26, with the right sign in 48 of 62 changes over 0.1 eV. Whether the flat cluster of six is the lower gave the observed wetting in 50 of 59 pairs, and wrongly said 'wets' in 9 and 'does not wet' in 0, while guessing that metals alone are wetted gets 50. No nitride, silica or passivated face was among these. A search of twice the effort from another seed, on 25 random pairs of this sort, ended over 0.1 eV lower for 8 of 129 structures and as much higher for 1 (by at most 1.2 eV, or 11% of that one's binding against free atoms). It found 6 forms that the first hadn't, and missed 3. With a denser mesh (and a metal one layer thicker) or a wider sheet, the binding per atom of 12 clusters of four against free atoms moved by at most 0.09 eV (2%). Heaped less flat moved by at most 0.11 eV (10% of its mean size), but for one case whose new search missed the lowest heap, by 2.0 eV.", "doubts": ["Some of these results are doubtful; see the notes after them."], "note": "Its flat form's atoms differ in height by 1.6 Å, so that form isn't a level layer.", "energies_eV": {"heaped less flat, for the whole cluster (positive if flat is lower)": {"r²SCAN+rVV10": -3.02, "PBEsol": -3.18, "rev-vdW-DF2": -3.11, "HSE06+D3(BJ)": -2.54}, "binding per atom, against lone adatoms": {"r²SCAN+rVV10": 1.0, "PBEsol": 1.32, "rev-vdW-DF2": 1.56, "HSE06+D3(BJ)": 0.82}, "binding of the last atom, against a lone adatom": {"r²SCAN+rVV10": 1.41, "PBEsol": 2.01, "rev-vdW-DF2": 2.32}, "energy per atom over the bulk metal": {"r²SCAN+rVV10": 2.07, "PBEsol": 2.06, "rev-vdW-DF2": 2.0}, "binding per atom, against free atoms": {"r²SCAN+rVV10": 4.6, "PBEsol": 5.71, "rev-vdW-DF2": 5.16, "HSE06+D3(BJ)": 3.72}, "binding against two clusters, of 4 and 2 atoms": {"r²SCAN+rVV10": 2.26, "PBEsol": 2.43, "rev-vdW-DF2": 2.71, "HSE06+D3(BJ)": 2.48}, "binding against two clusters, of 3 and 3 atoms": {"r²SCAN+rVV10": 3.43, "PBEsol": 4.77, "rev-vdW-DF2": 4.85}}, "agreement_on_the_sign": {"heaped less flat, for the whole cluster (positive if flat is lower)": "all 4 methods agree", "binding per atom, against lone adatoms": "all 4 methods agree"}, "structures_in_r²SCAN+rVV10": {"surface_cell_ang": [[10.42, 0.0], [-0.04, 10.42]], "flat": {"shape": "three-dimensional", "raised_atoms": 0, "distances_between_neighbours_ang": [2.31, 2.36, 2.36, 2.39, 2.41, 2.42, 2.48, 2.5, 2.53, 2.61], "each_atom's_nearest_in_the_slab_ang": ["O 2.10, O 2.11", "O 2.16, O 2.38", "O 1.92", "O 1.89", "O 2.04", "O 2.11"], "heights_over_the_clean_slab's_highest_atom_but_H_ang": [-0.46, 0.27, 1.15, 0.71, 0.77, 0.89], "largest_move_of_a_slab_atom_but_H_ang": 1.02, "bader_charge_e": 2.2, "atoms'_Hirshfeld_moments_muB": [-0.2, 1.3, -0.2, 0.5, -1.0, -1.9], "moment_of_the_cell_muB": -1.3, "work_function_eV": 4.36, "binding_within_the_cluster_lifted_off_and_frozen_eV": 17.44, "binding_of_that_frozen_cluster_to_the_slab_eV": 7.17, "distance_to_its_periodic_image_ang": 6.5, "atoms_from_its_middle_ang": ["Ru -0.07 -0.10 -1.01", "Ru 2.23 0.00 -0.29", "Ru 0.72 -1.63 0.60", "Ru 0.69 1.88 0.16", "Ru -1.71 1.07 0.21", "Ru -1.85 -1.23 0.34"], "nearest_slab_atoms_ang": ["O 1.57 3.41 -0.54", "O 1.33 -2.95 -0.64", "O -3.20 2.07 -0.76", "O 0.35 1.06 -2.72", "O 0.10 -1.51 -2.57", "O -3.42 -2.31 -0.56", "O 2.76 -1.16 -2.02", "O 2.98 1.37 -2.08", "W -1.23 0.04 -3.23", "W 1.49 2.66 -2.24", "O -2.59 -1.04 -2.71", "W 4.10 -0.04 -2.88", "W 1.54 -2.75 -2.44"]}, "heaped": {"shape": "three-dimensional", "raised_atoms": 2, "distances_between_neighbours_ang": [2.25, 2.27, 2.28, 2.28, 2.29, 2.36, 2.39, 2.43, 2.44, 3.22, 3.22, 3.28, 3.29], "each_atom's_nearest_in_the_slab_ang": ["O 2.02", "O 2.02", "O 2.13, O 2.16", "O 3.63", "O 2.13, O 2.17", "O 3.76"], "heights_over_the_clean_slab's_highest_atom_but_H_ang": [0.97, 1.0, 0.23, 2.58, 0.26, 2.6], "largest_move_of_a_slab_atom_but_H_ang": 0.32, "bader_charge_e": 1.79, "atoms'_Hirshfeld_moments_muB": [-0.6, 0.5, 0.2, -1.0, 0.5, 0.7], "moment_of_the_cell_muB": 0.0, "work_function_eV": 3.83, "binding_within_the_cluster_lifted_off_and_frozen_eV": 19.07, "binding_of_that_frozen_cluster_to_the_slab_eV": 8.55, "distance_to_its_periodic_image_ang": 8.1, "atoms_from_its_middle_ang": ["Ru 1.21 -1.22 -0.31", "Ru 1.37 1.06 -0.27", "Ru -1.03 -1.04 -1.04", "Ru -0.39 -1.14 1.30", "Ru -0.90 1.21 -1.01", "Ru -0.26 1.14 1.33"], "nearest_slab_atoms_ang": ["O 2.67 2.14 -1.37", "O 2.39 -2.49 -1.35", "O -0.94 1.48 -3.12", "O -1.37 -1.12 -3.14", "O -2.34 -2.74 -1.31", "O -2.65 2.47 -1.25", "W -2.56 2.60 -3.02", "W -2.51 -2.72 -3.07", "W 0.13 -0.04 -3.73", "O 1.22 -1.52 -3.60", "O 1.60 1.07 -3.63"]}}, "states_in_HSE06+D3(BJ)": {"flat": {"moment_of_the_cell_muB": 0.0, "work_function_eV": 4.63}, "heaped": {"moment_of_the_cell_muB": -0.7, "work_function_eV": 4.19}, "clean slab": {"band_edges_from_the_vacuum_on_a_2x2_mesh_through_Gamma_eV": [-9.0, -6.79]}, "D3's_part_of_heaped_less_flat_which_can_jump_with_coordination_eV": 0.71}, "lone_adatom": {"binding_against_the_free_atom_eV": {"r²SCAN+rVV10": 3.6, "PBEsol": 4.39, "rev-vdW-DF2": 3.6, "HSE06+D3(BJ)": 2.9}, "in_r²SCAN+rVV10": {"each_atom's_nearest_in_the_slab_ang": ["O 2.07, O 2.16, O 2.31"], "heights_over_the_clean_slab's_highest_atom_but_H_ang": [-0.28], "largest_move_of_a_slab_atom_but_H_ang": 0.63, "bader_charge_e": 0.94, "atoms'_Hirshfeld_moments_muB": [2.7], "moment_of_the_cell_muB": 2.8, "work_function_eV": 5.9}}, "free_atom's_unpaired_electrons": {"r²SCAN+rVV10": 4.0, "PBEsol": 4.0, "rev-vdW-DF2": 4.0, "HSE06+D3(BJ)": 4.0}, "bulk_metal_cohesive_energy_eV": {"r²SCAN+rVV10": 6.67, "PBEsol": 7.77, "rev-vdW-DF2": 7.16}, "clean_slab_in_r²SCAN+rVV10": {"band_edges_from_the_vacuum_on_a_2x2_mesh_through_Gamma_eV": [-8.25, -6.91]}, "other_runs": "Those of the lone adatom, the clean slab and the other references are in this pair's record of two atoms, and each smaller cluster's in its own.", "notes_on_the_results": {"doubts": ["An atom of the flat cluster of 5 lies 0.9 Å below the slab's highest atom but H, and so in the surface or a hollow of it.", "Under the flat cluster, a slab atom over 4.5 Å away moved by 0.6 Å, so its energy may include a change of the surface itself.", "The program questioned the state or energy of the lone adatom in HSE06+D3(BJ) (dispersion_reference_change), the flat cluster in HSE06+D3(BJ) (dispersion_reference_change, unfinished_search), the heaped cluster in HSE06+D3(BJ) (dispersion_reference_change) and the clean slab in HSE06+D3(BJ) (dispersion_reference_change)."]}, "run_times": ["relaxations with a learned potential, and not DFT, 5 runs (134 atoms): 1 to 44 s each on one shared H100.", "search for a cluster's structures on the learned potential PET-MAD-S v1.6.0 (134 atoms): 1,532 s on 8 vCPUs (AMD EPYC).", "search for a cluster's structures on the learned potential PET-OMat-S v1.0.0 (134 atoms): 1,853 s on 8 vCPUs (AMD EPYC).", "r²SCAN+rVV10 points of a first look at a cluster, in the DFT code, 8 runs (134 atoms): 508 to 2,338 s each on 8 vCPUs (AMD EPYC, AMD EPYC 9755, Intel Xeon).", "r²SCAN+rVV10 points of a first look at a cluster (first steps chosen on PET-MAD-S v1.6.0, corrected to them), in the DFT code, 14 runs (134 atoms): 615 to 4,079 s each on 8 vCPUs (AMD EPYC, AMD EPYC 9755, Intel Xeon).", "r²SCAN+rVV10 points of a first look at a cluster (first steps chosen on PET-OMat-S v1.0.0, corrected to them), in the DFT code, 13 runs (134 atoms): 602 to 2,892 s each on 8 vCPUs (AMD EPYC, AMD EPYC 9755, Intel Xeon).", "r²SCAN+rVV10 points that relax a cluster (first steps chosen on PET-OMat-S v1.0.0, corrected to them), in the DFT code, 5 runs (134 atoms): 1,640 to 3,805 s each on 8 vCPUs (AMD EPYC, Intel Xeon).", "r²SCAN+rVV10 points that relax a cluster (first steps chosen on PET-MAD-S v1.6.0, corrected to them), in the DFT code, 4 runs (134 atoms): 899 to 1,688 s each on 8 vCPUs (AMD EPYC, Intel Xeon).", "r²SCAN+rVV10 points that relax a cluster, in the DFT code (134 atoms): 704 s on 8 vCPUs (AMD EPYC).", "r²SCAN+rVV10 points that relax a cluster, with the search for lower states (first steps chosen on PET-OMat-S v1.0.0, corrected to them), in the DFT code (134 atoms): 5,642 s on 16 vCPUs (Intel Xeon).", "r²SCAN+rVV10 points that relax a cluster, with the search for lower states, in the DFT code, 2 runs (134 atoms): 1,851 to 2,394 s each on 16 vCPUs (AMD EPYC, Intel Xeon).", "r²SCAN+rVV10 points that relax a cluster, with the search for lower states (first steps chosen on PET-MAD-S v1.6.0, corrected to them), in the DFT code (134 atoms): 4,061 s on 16 vCPUs (AMD EPYC).", "search for a cluster's structures at the lone adatom's depth, on the learned potential PET-MAD-S v1.6.0 (134 atoms): 433 s on 16 vCPUs (AMD EPYC).", "search for a cluster's structures at the lone adatom's depth, on the learned potential PET-OMat-S v1.0.0 (134 atoms): 255 s on 16 vCPUs (AMD EPYC).", "PBEsol points that relax a cluster, with the search for lower states (first steps chosen on PET-OMat-S v1.0.0, corrected to them), in the DFT code (134 atoms): 1,501 s on 16 vCPUs (Intel Xeon).", "rev-vdW-DF2 points that relax a cluster, with the search for lower states (first steps chosen on PET-OMat-S v1.0.0, corrected to them), in the DFT code (134 atoms): 4,223 s on 16 vCPUs (Intel Xeon).", "HSE06+D3(BJ) single point of a cluster on its slab, with the search for lower states, in the DFT code, 2 runs (134 atoms): 353 to 880 s each on one H100.", "r²SCAN+rVV10 single points of a cluster lifted off its slab, with the search for lower states, in the DFT code, 2 runs (6 atoms): 523 to 818 s each on 8 vCPUs (AMD EPYC, Intel Xeon).", "PBEsol points that relax a cluster, with the search for lower states (first steps chosen on PET-MAD-S v1.6.0, corrected to them), in the DFT code (134 atoms): 1,191 s on 16 vCPUs (Intel Xeon).", "rev-vdW-DF2 points that relax a cluster, with the search for lower states (first steps chosen on PET-MAD-S v1.6.0, corrected to them), in the DFT code (134 atoms): 1,813 s on 16 vCPUs (Intel Xeon)."]}